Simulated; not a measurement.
{"material": "amorphous SiO₂/largely crystalline HfO₂ with an oxide layer of 75% Ti and 25% Yb", "family": "dipole layers between amorphous silica and largely crystalline hafnia", "design": {"dopant": "Ti", "codopant": "Yb", "share": 25}, "added_cations_1e14_per_cm2": {"Ti": 5.44, "Yb": 1.81}, "method": "Learned potentials made this structure. NEP89 quenched the two films, and PET-MAD relaxed them, and then, with every mass set to 25 u, melted the middle of the stack at 5000 K, held it at 3200 K for 4.5 ps, cooled it to 1400 K in 9 ps and then to 100 K, and relaxed it. r²SCAN in VASP at 420 eV (PAW, Γ point, dipole correction) then relaxed it for up to 12 steps, towards 0.12 eV/Å. Atoms tagged 0 stayed where the potentials put them, and those tagged 2 moved as one body. A threshold shift is the vacuum step of a blank, which is the same stack with a layer of HfO₂, less this stack's. The learned potential is poor for open 4f shells, so it melted Lu in place of Yb, and only the DFT relaxation tells the two apart. There Yb is trivalent, with its 4f electrons held in the core, so their levels are left out of the gap. Our DFT code has no PAW file of Eu, Gd or Yb with 4f in the core, so VASP calculated these cells. The undoped ones are our DFT code's.", "check_against_measurements": "This method missed its check: for six elements, differences between mean shifts were 0.32 V off, where 0.25 was allowed and predicting no change gives 0.44. That supports a large change's direction, and not its size. The other quantities are unchecked. Measured with Ti alone, in other stacks: about +0.25 V for 1 nm of its oxide (Maeng et al., Applied Physics Letters 96, 082905, 2010). No measured shift was compared for Yb.", "limits": "There is no silicon channel, gate metal or fixed charge, and the layer was put at the interface by hand. The potentials have no explicit long-range electrostatics. PET-MAD's energies favour large dipoles more than r²SCAN's do, so it probably exaggerates differences between layers. The slab's free faces can set its gap. The melt's height is fixed by an assumed volume for each oxide, which the added thickness mostly repeats.", "note": "This is one small glass. Its step scatters from glass to glass by 0.6 to 1.2 V, depending on the layer, so only the mean of many is a prediction. A state's shares are of its weight inside VASP's PAW spheres, and another division would give other shares.", "zero_of_the_shifts": "The blank only adds HfO₂ to HfO₂, which should shift nothing, yet its vacuum step lies 0.26 ± 0.05 V from that of the stack with no layer, for an unknown cause. So the zero of these shifts is unsure by about that much, and those from the blank were mostly more negative than the measured ones. This layer's mean shift is negative from the blank and positive from the stack with no layer, so the calculation doesn't show which way it moves a threshold.", "threshold_shift_of_all_cells_V": {"mean": -0.087, "standard_error": 0.07, "cells": 126, "mean_from_the_stack_with_no_layer": 0.182}, "r2SCAN": {"vacuum_step_hafnia_less_silica_eV": -1.566, "slab_gap_eV": 2.876, "highest_filled_state_shares": {"O": 0.77, "Si": 0.0, "Hf": 0.0, "Ti": 0.02, "Yb": 0.21}, "lowest_empty_state_shares": {"O": 0.09, "Si": 0.0, "Hf": 0.06, "Ti": 0.84, "Yb": 0.01}, "threshold_shift_V": 0.178, "largest_force_left_eV_per_angstrom": 0.107, "dopants": {"Ti": {"effective_coordination_number": 4.69, "oxygen_bond_angstrom": 1.902, "share_of_its_oxygens_on_Si": 0.36, "share_of_its_oxygens_on_Hf": 0.6}, "Yb": {"effective_coordination_number": 4.93, "oxygen_bond_angstrom": 2.184, "share_of_its_oxygens_on_Si": 0.4, "share_of_its_oxygens_on_Hf": 0.5}}, "Si_O_Si_bridges": 43, "oxygens_on_one_Si": 10, "O_O_bonds": 0}, "structure_from_the_learned_potentials": {"cell_angstrom": [10.5, 10.5, 29.0], "elements": "O O O Si O O Si Si O O O O O O Si O O Si Si O O O Si O O Si Si Si Si O O O Si Si O O O O O O O O O Si O Si O O O O O O Si Si Si O Si O Si O Si O O Si O Si Si O O O O O O O Hf O O O Hf O O O Hf O O O O Hf Hf Hf O Hf Hf Hf O Hf Hf O Hf O Hf Hf O O O Hf Hf O O O O O Hf O O O Hf O O O Hf Hf O Hf O Hf Hf O O O O O O O O O Hf O O O O O O O O O O O Ti O O Ti Yb O O O O O O O O Ti Ti Ti Ti O Yb", "tags": "00101011101100111000011000001111010101111000110011001100011111110000110021212221121112122211212111211121221221111212221222212111111222112222121211111111111111111111111", "positions_angstrom": [[1.993, 1.491, 8.96], [4.124, 2.274, 7.563], [3.084, 6.581, 10.653], [9.264, 4.665, 6.039], [9.002, 9.068, 10.313], [5.684, 2.677, 5.532], [4.689, 9.862, 9.667], [4.478, 4.847, 14.977], [7.479, 4.433, 11.809], [8.797, 4.752, 7.594], [5.1, 8.352, 12.813], [0.983, 5.623, 9.6], [2.145, 7.383, 8.024], [10.11, 0.345, 8.716], [6.199, 4.731, 10.85], [10.044, 8.244, 12.792], [3.056, 3.84, 9.799], [0.971, 0.713, 7.953], [4.201, 2.12, 5.958], [4.209, 0.537, 5.596], [8.827, 8.846, 6.049], [4.007, 1.618, 12.664], [8.71, 10.296, 9.298], [0.707, 1.694, 6.67], [6.186, 9.282, 6.028], [2.077, 8.446, 6.791], [9.853, 7.606, 6.359], [4.667, 9.713, 6.416], [5.102, 1.88, 11.534], [6.509, 1.474, 12.304], [5.245, 3.44, 11.092], [6.658, 4.658, 9.271], [0.854, 7.152, 8.988], [8.887, 3.765, 11.427], [7.365, 2.613, 7.663], [5.105, 3.545, 14.211], [4.688, 10.034, 8.005], [3.314, 9.255, 10.292], [1.779, 3.441, 17.791], [1.002, 8.147, 10.251], [4.317, 6.273, 14.261], [10.065, 7.369, 7.985], [2.804, 2.816, 5.385], [7.881, 3.848, 8.58], [4.895, 0.892, 10.242], [7.981, 1.096, 11.827], [1.689, 9.894, 7.396], [1.978, 3.761, 7.662], [10.012, 4.667, 12.066], [7.541, 7.876, 12.051], [3.549, 8.567, 6.115], [7.71, 10.076, 8.052], [0.759, 4.709, 13.106], [2.295, 5.14, 10.489], [2.926, 2.761, 8.53], [8.186, 3.61, 5.366], [1.425, 3.113, 6.276], [5.814, 8.814, 10.265], [8.836, 8.81, 11.923], [8.63, 10.331, 12.6], [5.981, 7.806, 11.586], [5.243, 8.217, 16.024], [9.06, 2.29, 12.176], [2.464, 8.07, 11.013], [9.304, 6.249, 5.622], [7.235, 2.443, 6.04], [7.643, 9.903, 6.442], [7.726, 0.898, 5.75], [8.888, 3.477, 9.828], [0.765, 3.358, 14.07], [0.268, 4.088, 5.706], [0.856, 7.983, 5.807], [8.282, 4.812, 23.581], [9.448, 8.251, 19.78], [1.738, 3.059, 23.205], [6.709, 6.57, 17.93], [8.28, 1.313, 23.577], [0.266, 10.06, 21.82], [9.652, 8.31, 22.107], [4.097, 1.275, 19.957], [3.86, 8.404, 19.742], [0.264, 3.062, 21.818], [5.492, 8.138, 18.008], [9.399, 10.176, 17.982], [9.422, 4.862, 19.973], [2.989, 10.067, 21.622], [4.172, 6.452, 18.053], [1.738, 10.06, 23.208], [1.738, 6.559, 23.201], [6.989, 6.56, 23.209], [4.0, 10.25, 14.72], [2.889, 3.048, 19.485], [4.404, 8.312, 22.104], [2.878, 10.238, 19.374], [3.032, 8.312, 23.574], [7.92, 10.068, 19.471], [8.032, 6.562, 19.477], [9.357, 1.251, 19.978], [6.985, 3.06, 23.206], [0.86, 10.081, 14.463], [8.071, 3.035, 19.483], [0.273, 4.856, 18.426], [0.59, 1.311, 23.634], [6.931, 4.781, 19.732], [3.033, 4.81, 23.572], [9.652, 1.31, 22.106], [2.347, 10.308, 15.951], [5.841, 8.314, 23.634], [5.514, 3.059, 21.816], [8.462, 1.975, 15.075], [1.528, 1.331, 19.345], [2.819, 1.844, 15.39], [5.545, 1.367, 17.875], [2.991, 6.562, 21.618], [5.508, 4.918, 16.222], [5.517, 6.562, 21.819], [4.4, 1.31, 22.106], [0.591, 4.813, 23.631], [9.35, 6.374, 17.785], [8.24, 10.061, 21.623], [6.988, 10.06, 23.206], [9.65, 4.811, 22.107], [8.283, 8.31, 23.579], [5.516, 4.811, 18.234], [0.592, 8.308, 23.632], [2.896, 6.43, 19.544], [10.416, 8.276, 17.849], [5.675, 1.604, 15.887], [2.486, 8.31, 15.282], [4.359, 3.062, 18.115], [6.922, 3.174, 17.713], [8.239, 6.56, 21.623], [0.267, 6.56, 21.812], [5.84, 4.81, 23.631], [9.681, 2.972, 18.199], [1.695, 4.739, 19.876], [4.403, 4.81, 22.102], [5.838, 1.31, 23.632], [2.986, 3.056, 21.619], [3.031, 1.312, 23.582], [4.192, 4.782, 19.979], [8.236, 3.064, 21.622], [1.258, 6.83, 18.476], [5.519, 10.061, 21.813], [10.256, 7.889, 15.839], [0.642, 1.386, 16.445], [1.993, 4.724, 12.046], [8.309, 5.244, 15.135], [1.688, 3.357, 15.943], [2.964, 4.48, 15.506], [7.969, 0.897, 10.231], [10.48, 1.278, 18.226], [7.072, 3.406, 15.487], [3.822, 0.098, 17.624], [5.71, 6.23, 11.178], [2.224, 8.224, 12.611], [1.528, 9.538, 17.875], [0.287, 4.687, 16.354], [6.862, 8.277, 19.737], [0.552, 6.038, 14.053], [6.865, 1.375, 19.545], [4.393, 1.565, 14.491], [9.762, 6.012, 15.595], [4.289, 8.118, 14.516], [0.955, 8.263, 14.005], [6.459, 9.986, 17.958], [10.141, 1.444, 14.288]]}, "structure_after_r2SCAN": {"cell_angstrom": [10.5, 10.5, 29.0], "elements": "O O O Si O O Si Si O O O O O O Si O O Si Si O O O Si O O Si Si Si Si O O O Si Si O O O O O O O O O Si O Si O O O O O O Si Si Si O Si O Si O Si O O Si O Si Si O O O O O O O Hf O O O Hf O O O Hf O O O O Hf Hf Hf O Hf Hf Hf O Hf Hf O Hf O Hf Hf O O O Hf Hf O O O O O Hf O O O Hf O O O Hf Hf O Hf O Hf Hf O O O O O O O O O Hf O O O O O O O O O O O Ti O O Ti Yb O O O O O O O O Ti Ti Ti Ti O Yb", "tags": "00101011101100111000011000001111010101111000110011001100011111110000110021212221121112122211212111211121221221111212221222212111111222112222121211111111111111111111111", "positions_angstrom": [[1.993, 1.491, 8.96], [4.124, 2.274, 7.563], [3.134, 6.569, 10.572], [9.264, 4.665, 6.039], [9.007, 9.046, 10.256], [5.684, 2.677, 5.532], [4.73, 9.823, 9.624], [4.419, 4.755, 14.622], [7.477, 4.4, 11.78], [8.797, 4.752, 7.594], [5.081, 8.375, 12.616], [0.995, 5.618, 9.583], [2.145, 7.383, 8.024], [10.11, 0.345, 8.716], [6.209, 4.709, 10.803], [10.063, 8.161, 12.64], [3.108, 3.845, 9.765], [0.971, 0.713, 7.953], [4.201, 2.12, 5.958], [4.209, 0.537, 5.596], [8.827, 8.846, 6.049], [3.864, 1.576, 12.402], [8.707, 10.299, 9.282], [0.707, 1.694, 6.67], [6.186, 9.282, 6.028], [2.077, 8.446, 6.791], [9.853, 7.606, 6.359], [4.667, 9.713, 6.416], [5.081, 1.852, 11.411], [6.425, 1.41, 12.302], [5.291, 3.389, 10.966], [6.685, 4.698, 9.239], [0.854, 7.152, 8.988], [8.869, 3.709, 11.38], [7.365, 2.613, 7.663], [5.058, 3.453, 13.868], [4.688, 10.034, 8.005], [3.362, 9.245, 10.282], [1.763, 3.384, 17.486], [1.042, 8.146, 10.247], [4.244, 6.189, 13.922], [10.065, 7.369, 7.985], [2.804, 2.816, 5.385], [7.881, 3.848, 8.58], [4.981, 0.85, 10.143], [7.91, 1.042, 11.824], [1.689, 9.894, 7.396], [1.978, 3.761, 7.662], [10.045, 4.608, 11.906], [7.542, 7.822, 11.979], [3.549, 8.567, 6.115], [7.71, 10.076, 8.052], [0.772, 4.638, 12.96], [2.333, 5.14, 10.43], [2.926, 2.761, 8.53], [8.186, 3.61, 5.366], [1.425, 3.113, 6.276], [5.866, 8.749, 10.135], [8.832, 8.759, 11.85], [8.594, 10.27, 12.564], [6.002, 7.764, 11.462], [5.206, 8.132, 15.698], [8.988, 2.245, 12.153], [2.52, 8.046, 10.976], [9.304, 6.249, 5.622], [7.235, 2.443, 6.04], [7.643, 9.903, 6.442], [7.726, 0.898, 5.75], [8.872, 3.401, 9.795], [0.726, 3.24, 13.841], [0.268, 4.088, 5.706], [0.856, 7.983, 5.807], [8.227, 4.709, 23.176], [9.404, 8.145, 19.426], [1.682, 2.956, 22.8], [6.669, 6.468, 17.559], [8.224, 1.21, 23.172], [0.211, 9.958, 21.415], [9.597, 8.207, 21.701], [4.076, 1.174, 19.58], [3.823, 8.302, 19.368], [0.209, 2.959, 21.413], [5.449, 8.027, 17.655], [9.337, 10.052, 17.618], [9.371, 4.768, 19.599], [2.934, 9.964, 21.217], [4.141, 6.352, 17.677], [1.683, 9.958, 22.802], [1.683, 6.456, 22.796], [6.934, 6.457, 22.804], [3.896, 10.141, 14.415], [2.877, 2.96, 19.112], [4.349, 8.209, 21.698], [2.843, 10.146, 19.03], [2.977, 8.209, 23.168], [7.861, 9.961, 19.088], [7.975, 6.453, 19.099], [9.313, 1.124, 19.604], [6.93, 2.957, 22.801], [0.83, 9.977, 14.265], [8.03, 2.945, 19.09], [0.253, 4.76, 18.11], [0.534, 1.208, 23.228], [6.895, 4.679, 19.347], [2.977, 4.707, 23.167], [9.597, 1.208, 21.701], [2.306, 10.24, 15.698], [5.786, 8.211, 23.229], [5.459, 2.956, 21.41], [8.438, 1.837, 14.916], [1.518, 1.255, 19.011], [2.81, 1.753, 15.148], [5.512, 1.263, 17.535], [2.936, 6.459, 21.212], [5.463, 4.818, 15.861], [5.462, 6.459, 21.414], [4.344, 1.207, 21.701], [0.536, 4.71, 23.226], [9.307, 6.276, 17.44], [8.185, 9.958, 21.217], [6.932, 9.958, 22.801], [9.595, 4.708, 21.701], [8.227, 8.208, 23.174], [5.48, 4.711, 17.852], [0.536, 8.205, 23.227], [2.865, 6.331, 19.154], [10.376, 8.185, 17.54], [5.65, 1.493, 15.556], [2.427, 8.223, 15.186], [4.341, 2.955, 17.749], [6.89, 3.081, 17.351], [8.184, 6.458, 21.218], [0.212, 6.457, 21.407], [5.785, 4.707, 23.225], [9.68, 2.87, 17.888], [1.674, 4.657, 19.536], [4.348, 4.707, 21.696], [5.783, 1.207, 23.227], [2.93, 2.953, 21.214], [2.976, 1.209, 23.176], [4.16, 4.689, 19.586], [8.181, 2.961, 21.217], [1.21, 6.743, 18.138], [5.463, 9.959, 21.408], [10.2, 7.809, 15.56], [0.636, 1.316, 16.15], [2.05, 4.694, 11.976], [8.272, 5.096, 14.812], [1.649, 3.244, 15.643], [2.911, 4.392, 15.157], [7.931, 0.861, 10.232], [10.45, 1.145, 17.922], [7.009, 3.274, 15.124], [3.78, -0.004, 17.291], [5.7, 6.191, 11.128], [2.323, 8.131, 12.587], [1.444, 9.49, 17.616], [0.231, 4.571, 16.067], [6.828, 8.169, 19.36], [0.553, 5.959, 13.898], [6.845, 1.28, 19.165], [4.342, 1.437, 14.203], [9.677, 5.908, 15.373], [4.181, 8.031, 14.23], [0.927, 8.13, 13.909], [6.394, 9.884, 17.62], [10.097, 1.308, 14.076]]}, "run_times": ["melt and quench of 2 cells with the learned potential PET-MAD, 64 runs (167 atoms): 2,597 to 5,814 s each on 4 vCPUs (AMD EPYC, Intel Xeon).", "r²SCAN relaxation in VASP, 128 runs (167 atoms): 1,083 to 16,173 s each on 16 vCPUs (AMD EPYC, Intel Xeon).", "HSE06 single point in VASP, 4 runs (167 atoms): 1,856 to 2,210 s each on 16 vCPUs (AMD EPYC, Intel Xeon)."]}